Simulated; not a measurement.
{"formula": "TiTaVRh", "space_group": "P4mm", "property": "magnetic moments under pressure", "method": {"name": "r²SCAN, from cells of slightly less and more volume with the shape and atoms relaxed, at 0 K", "program": "dft", "known_error": "In our tests of r²SCAN on three strongly magnetic metals, the net moment's fall with pressure was within 12% of the measured one in two of them, but three times too small in YFe₂, and in 29 crystals whose d ln m/d ln V was 1 or more, another meta-GGA found no magnetic order in half, and typically differed by a factor of two in the rest."}, "notes": ["The values leave out spin–orbit coupling."], "caution": "The crystal's structure or ground state is in some doubt; see the notes after the results.", "values": {"log_moment_slope_with_log_volume": 5.94, "hydrostatic_bulk_modulus_GPa": 184}, "structure": {"cell": {"a": 3.107, "c": 6.335}, "sites": [["Ti", "1a", 0, 0, 0], ["Ta", "1a", 0, 0, 0.4918], ["V", "1b", 0.5, 0.5, 0.2434], ["Rh", "1b", 0.5, 0.5, 0.7491]], "relaxed_in": "r²SCAN", "starting_structure": "a calculated one from the Alexandria database"}, "ground_state": {"method": "r²SCAN", "program": "dft", "energy_above_hull_meV_per_atom": 51, "magnetic_order": "antiferromagnetic", "kind_of_order_is_decided_in_this_method": false}, "notes_on_the_results": {"notes": ["With 0.5% less and more volume (steps of 0.005 in ln V), and the shape and atoms relaxed, in the same magnetic order, the pressure changes by +0.925 and −0.914 GPa, which is a bulk modulus of 184 GPa. Each 1% of volume changes a by 0.34% and c by 0.31%.", "The integral of the spin density's size, which is 0.36 μB per atom, changes by −3.17% when squeezed and by +2.77% when stretched, so d ln m/d ln V is 5.94.", "The usual steps of 2%, with a looser tolerance on the forces, were set aside, since their pressures changed unevenly and a cell's spin density had fallen by over half, or doubled. That may be the crystal's own response, in which case these results hold only for small changes of volume, or it may be numerical, as where a run ends in a higher electronic state.", "The three cells that give the values were all relaxed in the DFT code. The run times, inputs and messages also cover those of the larger steps.", "The remaining notes are on the crystal's structure and ground state.", "The magnetic order is undecided, since the lowest states are too close to rank with confidence. Only some starts reach its moments, and DFT often gives such a metal moments that the real one lacks, so this one's may not be real."]}, "run_times": {"this_property": ["r²SCAN relaxation in a fixed cell, 6 runs (8 atoms, 726 k-points, spin-polarised): from 15 s (2 steps) to 60 s (4 steps) on 16 vCPUs, summing to 3.0 min.", "r²SCAN relaxation in a fixed cell, 5 runs (8 atoms, 726 k-points, spin-polarised): from 53 s to 2.7 min (both of those: 1 step) on 4 vCPUs (Intel Xeon), summing to 9.7 min.", "Together these used 86 vCPU-minutes."]}}